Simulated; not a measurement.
{"formula": "NiU2O6", "space_group": "P321", "property": "lattice thermal conductivity", "of": {"temperature_K": 600}, "method": {"name": "the phonons' Boltzmann equation with three-phonon, four-phonon and isotope scattering but none by spins, and wave-like tunnelling between branches, on forces from r²SCAN+U", "program": "The DFT code, phono3py 4.13 and FourPhonon 1.3, with our own scripts for the force constants"}, "notes": ["The crystal is taken as perfectly ordered, and any mixing of its elements on one kind of site, as in a solid solution, would usually lower the conductivity, and greatly if their masses differ widely.", "The conductivity is a mean over directions, for the perfect lattice as it is at 0 K, whether or not that survives to this temperature.", "The forces are those of the ferrimagnetic state that was calculated, at 0 K. Heat that the spins carry is left out, and so is their scattering of phonons. That scattering would lower the lattice's part, above all where the spins are disordered. In our test at 300 K, MnF₂, MnO and MnTe, and NiO and Fe₂O₃ with a U, came out at 0.7 to 1.4 times their measured conductivities, but Cr₂O₃ at 3.4 times.", "The strongest bonds set the cubic forces' share, which says little of a loosely held atom.", "The carriers' medians are weighted by the heat that each mode carries, and that of the free path needn't be the product of the other two. These medians follow whichever modes still carry the heat, so more scattering can raise them.", "Branches are counted from the lowest at each wavevector.", "The phonons' mesh has 225 wavevectors, and a listed mode's share of the heat is that of all its equivalent wavevectors together. The modes nearest Γ also stand for the longer waves that the mesh misses, so their shares, and those of the lowest frequencies, depend on the mesh.", "Tunnelling between branches is in the conductivity, and is left out of the shares of the heat and of the medians.", "An element's sites are numbered in the order in which the structure lists them.", "The heat capacity and the diffusivity too are the vibrations' alone.", "Wavevectors q are in the reciprocal axes of the conventional cell.", "The vibrations are calculated without spin–orbit coupling, which can shift them with such heavy atoms.", "The remaining notes are on the crystal's structure and ground state.", "The ground state's moments on uranium are the spins alone, without the orbital moments that spin–orbit coupling brings. The real moments on uranium, and their order, may be quite different, or they may vanish.", "In our tests on oxides, the gap in r²SCAN with a U missed measured ones by 0.5 eV on average, and was about as often too wide as too narrow.", "With spin–orbit coupling a gap in r²SCAN+U is usually too narrow, so it needn't be nearer the real one than the gap without.", "r²SCAN+U can choose the wrong magnetic order, or give one to a crystal that really has none."], "caution": "Some of these results are doubtful; see the notes after them.", "structure": {"cell": {"a": 9.066, "c": 5.031}, "sites": [["Ni", "1a", 0, 0, 0], ["Ni", "2d", "1/3", "2/3", 0.4958], ["U", "3e", 0.356, 0, 0], ["U", "3f", 0.6904, 0, 0.5], ["O", "6g", 0.097, 0.2209, 0.224], ["O", "6g", 0.1136, 0.5695, 0.2658], ["O", "6g", 0.2208, 0.4468, 0.7272]], "relaxed_in": "r²SCAN+U (U = 2.4 eV on Ni and 1 eV on uranium)", "starting_structure": "a calculated one from the Materials Project"}, "values": {"conductivity_W_per_m_K": 3.0, "conductivity_by_axis_W_per_m_K": {"a": 2.7, "b": 2.7, "c": 3.7}, "isotopically_pure_conductivity_W_per_m_K": 3.0, "conductivity_in_100_nm_grains_W_per_m_K": 2.4, "conductivity_by_axis_within_one_100_nm_grain_W_per_m_K": {"a": 2.1, "b": 2.1, "c": 3.0}, "frequency_below_which_heat_is_carried_in_100_nm_grains_cm-1": {"50%": 57, "90%": 135}, "percent_of_heat_by_the_lowest_three_branches_in_100_nm_grains": 65, "lattice_thermal_diffusivity_mm2_per_s": 1.0, "isochoric_heat_capacity_MJ_per_m3_K": 2.96, "heat_carriers": {"median_free_path_nm": 26, "median_speed_km_per_s": 2.3, "median_lifetime_ps": 9.5, "percent_of_heat_capacity_that_carries_half_the_heat": 0.64}, "frequency_below_which_heat_is_carried_cm-1": {"50%": 45, "90%": 116}, "percent_of_heat_by_frequency_cm-1": {"0 to 25": 16, "25 to 50": 40, "50 to 75": 20, "75 to 100": 9, "100 to 125": 6, "125 to 150": 2, "150 to 175": 1, "175 to 200": 1, "200 to 225": 1, "over 225": 4}, "percent_of_heat_by_branch": {"1": 31, "2": 26, "3": 16, "4": 4, "5": 2, "6": 3, "7 to 81": 18}, "modes_that_carry_the_most_heat": [{"branch": 3, "at": "q = (1/5, 0, 0)", "equivalent_wavevectors": 6, "frequency_cm-1": 40, "speed_km_per_s": 4.4, "lifetime_ps": 11, "percent_of_heat": 5.2}, {"branch": 2, "at": "q = (1/5, 0, 0)", "equivalent_wavevectors": 6, "frequency_cm-1": 27, "speed_km_per_s": 3.1, "lifetime_ps": 21, "percent_of_heat": 4.9}, {"branch": 1, "at": "q = (1/5, 0, 0)", "equivalent_wavevectors": 6, "frequency_cm-1": 20, "speed_km_per_s": 2.3, "lifetime_ps": 36, "percent_of_heat": 4.9}, {"branch": 1, "at": "q = (1/5, 0, 1/9)", "equivalent_wavevectors": 6, "frequency_cm-1": 25, "speed_km_per_s": 2.2, "lifetime_ps": 35, "percent_of_heat": 3.7}, {"branch": 1, "at": "q = (0, 1/5, 1/9)", "equivalent_wavevectors": 6, "frequency_cm-1": 25, "speed_km_per_s": 2.2, "lifetime_ps": 34, "percent_of_heat": 3.4}, {"branch": 2, "at": "q = (1/5, 0, 1/9)", "equivalent_wavevectors": 6, "frequency_cm-1": 31, "speed_km_per_s": 2.8, "lifetime_ps": 19, "percent_of_heat": 3.1}, {"branch": 1, "at": "q = (1/5, 1/5, 1/9)", "equivalent_wavevectors": 12, "frequency_cm-1": 40, "speed_km_per_s": 2.7, "lifetime_ps": 12, "percent_of_heat": 2.9}, {"branch": 3, "at": "q = (0, 0, 1/9)", "equivalent_wavevectors": 2, "frequency_cm-1": 37, "speed_km_per_s": 4.9, "lifetime_ps": 16, "percent_of_heat": 2.9}], "heat_capacity_weighted_anharmonic_linewidth_percent_of_frequency": 4.2, "cubic_forces_at_classical_thermal_displacements_percent_of_harmonic": 20, "four_phonon_percent_of_heat_carrying_phonons_scattering": 5, "tunnelling_percent_of_conductivity": 23}, "ground_state": {"method": "r²SCAN+U", "program": "dft", "energy_above_hull_meV_per_atom": 0, "magnetic_order": "ferrimagnetic"}, "notes_on_the_results": {"notes": ["The force constants were fitted to the forces in 52 randomly displaced supercells, with Born charges found by perturbation theory with PBEsol+U, on the crystal as relaxed in that, with a U of 6.2 eV on Ni and 4 eV on uranium.", "The conductivity would be 4% higher without four-phonon scattering, and unchanged in the relaxation-time approximation.", "Our own correction for the longest sound waves, which phono3py's mesh samples poorly, gives 13% of the conductivity.", "The grains' walls are taken to scatter every phonon. The conductivity in grains includes 0.71 W/(m K) of tunnelling, which was calculated again with the walls' scattering added to the modes' widths. The values by axis within one grain include tunnelling.", "Tunnelling isn't calculated again for the mean values without four-phonon scattering and with one isotope of each element, but is held at 0.70 W/(m K).", "By the fitted force constants, the lowest optical mode at Γ is 72 cm⁻¹, moving the atoms mostly perpendicular to c, with 92% of its kinetic energy on U (56% on U1 and 36% on U2); and the lowest mode of the waves that double the cell, at M, is 48 cm⁻¹, moving the atoms mostly perpendicular to c, with 80% of its kinetic energy on U (40% on U2 and 40% on U1) and 13% on O. A mode can be low because its atoms are heavy, so these shares needn't show which atom is held most loosely.", "At 600 K its phonons are strongly damped. Heat then also shifts their frequencies, which is left out, and can change the value by a third or more.", "A separate calculation of its harmonic spectrum, by frozen waves, found no imaginary mode at its own wavevectors."], "on_the_method": {"known_error": "In our test of r²SCAN near 300 K on 7 crystals with such strongly damped phonons, it was typically a factor of 1.4 from the measured value, and mostly too low. None of those was a metal or a magnet, or held hydrogen."}}, "run_times": {"this_property": ["Drawing of randomly displaced supercells: 3 s on 4 vCPUs (AMD EPYC).", "r²SCAN+U single point, 54 runs (spin-polarised): from 2.3 min (81 atoms, 4 k-points) to 26 min (135 atoms, 6 k-points) on 16 vCPUs (AMD EPYC), summing to 7.4 h.", "r²SCAN+U single point, 2 runs (135 atoms, 2×2×2 k-mesh, spin-polarised): 12 to 13 min each on 32 vCPUs (AMD EPYC).", "PBEsol+U single point, 2 runs (27 atoms, 36 k-points, spin-polarised): 96 s to 1.9 min each on 4 vCPUs (AMD EPYC).", "PBEsol+U single point (27 atoms, 128 k-points, spin-polarised): 81 s on 16 vCPUs (AMD EPYC).", "PBEsol+U search for the lowest filling of the orbitals (27 atoms, 9 k-points, spin-polarised, light settings): 67 s on 4 vCPUs (AMD EPYC).", "PBEsol+U relaxation (27 atoms, 36 k-points, spin-polarised, 6 steps): 2.7 min on 16 vCPUs (AMD EPYC).", "PBEsol+U single point with band energies, 6 runs (27 atoms, 128 k-points, spin-polarised): from 69 s (bands at 8 k-points) to 1.8 min (bands at 40 k-points) on 16 vCPUs (AMD EPYC), summing to 8.8 min.", "PBEsol+U DFPT permittivity and Born charges with their ground state (27 atoms, 36 k-points, spin-polarised): 8.1 min on 16 vCPUs (AMD EPYC).", "phono3py and FourPhonon, phonon Boltzmann transport with three-phonon scattering and randomly sampled four-phonon processes, after a fit of force constants to given forces (27 atoms, 225 three-phonon q-points): 7.5 min on 16 vCPUs (AMD EPYC).", "Together these used 139 vCPU-hours."]}}